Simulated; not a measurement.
{"formula": "TiAgAu", "space_group": "P4/nmm", "property": "relaxed structure and formation energy", "method": {"name": "r²SCAN", "program": "our DFT code", "known_error": "On alloys and other crystals with few anions or none in our tests, it missed measured formation enthalpies by 0.05 eV per atom and volumes by 1.5% on average. Its competing phases and elements may have used any of our builds. Put on one zero, their energies agreed within 0.13 meV per atom in nine of ten, but about one magnetic run in fifty ended in another state."}, "notes": ["A learned potential took the relaxation's first steps, and DFT finished it. No distortion of lower symmetry was looked for, except any that an order of spins or orbitals brings, so the crystal may be unstable against one.", "The values with spin–orbit coupling rest on a further run, with no atom moved. All the others leave it out. In our tests on six compounds, our DFT code and VASP differed by 0.01 eV per atom on average in the coupling's effect on the formation energy.", "The hull is built from a list of measured and predicted phases of these elements, in the same method. Most of those were relaxed by a learned potential and then loosely by DFT, which in a few left the potential's cell as it was.", "In our tests the cohesive energies of 22 transition metals missed by 0.4 eV per atom on average, and a compound carries its elements' errors in proportion.", "The states at the Fermi level are averaged over about 0.1 eV.", "The formation energy is relative to ω-Ti (lower in r²SCAN than its usual form), fcc Ag and fcc Au.", "Our list of phases has no other structure of this formula, so none was compared."], "values": {"formation_energy_eV_per_atom": -0.268, "energy_above_hull_meV_per_atom": 50, "cohesive_energy_eV_per_atom": 3.93, "band_gap_eV": 0.0, "states_at_fermi_level_per_eV_per_atom": 0.45, "unenhanced_sommerfeld_coefficient_mJ_per_K2_per_mol_of_atoms": 1.07, "density_g_per_cm3": 11.48, "volume_Å3_per_atom": 17.0, "magnetic_order": "none", "formation_energy_with_spin_orbit_eV_per_atom": -0.285, "band_gap_with_spin_orbit_eV": 0.0, "states_at_fermi_level_with_spin_orbit_per_eV_per_atom": 0.45, "dimensions_of_bonding": 3, "is_polar": false, "nearest_neighbours_Å": {"Ti–Au": 2.73, "Ag–Ag": 2.8}, "neighbours": {"Ti": "5 Au (4 at 2.73 and 1 at 3.05 Å), 8 Ti (4 at 2.85 and 4 at 3.30 Å) and 1 Ag at 3.08 Å", "Ag": "8 Ag (4 at 2.80 and 4 at 3.30 Å), 5 Au (4 at 2.87 and 1 at 3.22 Å) and 1 Ti at 3.08 Å", "Au": "5 Ti (4 at 2.73 and 1 at 3.05 Å) and 5 Ag (4 at 2.87 and 1 at 3.22 Å)"}, "shortest_distances_of_other_pairs_Å": {"Au–Au": 3.3}, "lowest_mixture_of_other_formulas": [{"formula": "TiAu", "space_group": "Pmma", "share_of_atoms": 0.667, "formation_energy_eV_per_atom": -0.478, "structure_is_from": "the Materials Project"}, {"formula": "Ag", "share_of_atoms": 0.333}], "energy_above_that_mixture_meV_per_atom": 50}, "structure": {"origin_choice": 2, "cell": {"a": 3.304, "c": 9.347}, "sites": [["Ti", "2c", 0.25, 0.25, 0.0873], ["Ag", "2c", 0.25, 0.25, 0.4171], ["Au", "2c", 0.25, 0.25, 0.761]], "relaxed_in": "r²SCAN", "before_relaxation": {"source": "a calculated one from the Alexandria database", "space_group": "P4/nmm", "origin_choice": 2, "cell": {"a": 3.307, "c": 9.565}, "sites": [["Ti", "2c", 0.25, 0.25, 0.0844], ["Ag", "2c", 0.25, 0.25, 0.4149], ["Au", "2c", 0.25, 0.25, 0.7645]]}}, "notes_on_the_results": {"notes": ["No lower state came from starting with parallel or opposed spins."]}, "run_times": {"relaxation_and_ground_state": ["The learned potential PET-MAD, first guess at the structure, which DFT may not use (6 atoms): 12 s on 4 vCPUs (AMD EPYC).", "Our DFT code, r²SCAN single point, 10 runs: from 7 s (6 atoms, 384 k-points, light settings) to 47 s (12 atoms, 192 k-points, spin-polarised, light settings) on 4 vCPUs (AMD EPYC), summing to 2.7 min.", "Our DFT code, r²SCAN single point (12 atoms, 192 k-points, spin-polarised, light settings): 11 s on 16 vCPUs (AMD EPYC).", "Our DFT code, r²SCAN relaxation (6 atoms, 384 k-points, 6 steps): 16 s on 4 vCPUs (AMD EPYC).", "Our DFT code, r²SCAN single point with band energies (6 atoms, 432 k-points, bands at 205 k-points): 15 s on 4 vCPUs (AMD EPYC).", "Our DFT code, r²SCAN single point with density of states (6 atoms, 243 k-points, 1,944-point k-mesh for the density of states): 11 s on 4 vCPUs (AMD EPYC).", "Our DFT code, r²SCAN+SOC single point with density of states (6 atoms, 243 k-points, 1,944-point k-mesh for the density of states): 15 s on 16 vCPUs (AMD EPYC).", "Together these used 21 vCPU-minutes."]}}